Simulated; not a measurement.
{"formula": "MnNiP6", "space_group": "C2/m", "property": "plasma frequency and Fermi velocity", "method": {"name": "r²SCAN", "program": "The DFT code and BoltzTraP2 26.3.1", "known_error": "In our tests on 28 metals, its plasma frequencies missed the measured ones by 13% in the median and were mostly too high, most of all in the magnets Fe and FeSn, at 1.7 and 2.6 times the measured."}, "notes": ["BoltzTraP2 interpolated the bands from 622 irreducible k-points. The sums over the Fermi surface are at 300 K, without spin–orbit coupling. The plasma frequency is Drude's, unscreened. All electrons are taken to have one mean free path λ, which isn't calculated. Correlations that make electrons heavier are left out.", "These are the figures of the magnetic order that is given, and can change much with that order.", "The remaining notes are on the crystal's structure and ground state.", "r²SCAN can give a metal moments that are too large, or that the real one lacks, and can choose the wrong order."], "values": {"plasma_frequency_eV": 1.75, "rms_fermi_velocity_1e5_m_per_s": 3.05, "resistivity_times_mean_free_path_1e-16_ohm_m2": 55.1, "lowest_plasma_frequency_eV": 1.54, "highest_plasma_frequency_eV": 1.92, "resistivity_times_mean_free_path_along_best_axis_1e-16_ohm_m2": 48.3, "resistivity_times_mean_free_path_along_worst_axis_1e-16_ohm_m2": 65.9, "spin_polarisation_of_current_percent": -68}, "structure": {"cell": {"a": 10.986, "b": 7.795, "c": 7.808, "beta": 134.45}, "sites": [["Mn", "4e", 0.25, 0.25, 0], ["Ni", "4f", 0.25, 0.25, 0.5], ["P", "4i", 0.149, 0, 0.5047], ["P", "4i", 0.1459, 0, 0.7904], ["P", "8j", 0.002, 0.3561, 0.6503], ["P", "8j", 0.1434, 0.1491, 0.1398]], "relaxed_in": "r²SCAN", "starting_structure": "a calculated one from the Alexandria database"}, "ground_state": {"method": "r²SCAN", "program": "dft", "energy_above_hull_meV_per_atom": 41, "magnetic_order": "ferromagnetic"}, "notes_on_the_results": {"notes": ["The plasma frequency is 1.92 eV along b, 1.77 at 3° from the normal to the ab plane and 1.54 at 3° from a, with a root mean square of 1.75.", "The resistivity times λ is 48.3 × 10⁻¹⁶ Ω m² along b, 54.0 at 12° from the normal to the ab plane and 65.9 at 12° from a, with a harmonic mean of 55.1.", "The mean plasma frequency is 0.70 eV for the majority spin and 1.61 eV for the minority spin, which add in squares. In these sums the two spins have 0.01 and 0.18 states per eV and atom, with root-mean-square velocities of 5.24 and 2.88 × 10⁵ m/s. With one relaxation time, the current's spin polarisation is 68%, in favour of the minority spin."]}, "run_times": {"this_property": ["r²SCAN single point with band energies, 6 runs (16 atoms, 480 k-points, spin-polarised): from 37 s (bands at 86 k-points) to 72 s (bands at 320 k-points) on 16 vCPUs (AMD EPYC), summing to 4.9 min.", "BoltzTraP2, band interpolation and Boltzmann transport, 3 runs (16 atoms, 10 bands): from 4 s (86 irreducible k-points) to 4 s (622 irreducible k-points) on 4 vCPUs (AMD EPYC), summing to 12 s.", "Together these used 80 vCPU-minutes."]}}